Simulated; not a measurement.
{"series": "Ni adatoms on Ru(0001), under strain", "what_changes": "the biaxial strain", "about": "These values are gathered from the members' own records, and the series may have further members that aren't given here. A pair of members is compared in the methods that have both. The methods disagree on it if two put it in opposite orders, each by more than any stated margin, and it's otherwise too close to tell if one is within that margin. Signs are counted likewise. A percentage is null where the mean size is within the margin. Agreement between methods doesn't show that they're right.", "quantities": [{"quantity": "barrier for hopping, in the easiest direction, in eV", "methods_and_checks": [{"for": ["3% of biaxial compression", "1.5% of biaxial compression", "1.5% of biaxial tension", "3% of biaxial tension"], "about": "Plane-wave PAW in the DFT code. Sites and paths were searched on a learned potential that was corrected to each member's first method, and were converged in every semilocal one, while any hybrid's values are single points. A barrier for hopping is the highest saddle on the lowest route that was found from the adatom's lowest site to a copy of it, less that site's energy. On flat faces, mostly of metals, r²SCAN+rVV10's barriers have a median error of 26% against 87 measurements, which misses our mark of 20%. No strained, capped, alloyed or partly covered metal was among them."}, {"for": ["no strain"], "about": "Plane-wave PAW in the DFT code. Sites and paths were searched on a learned potential that was corrected to each member's first method, and were converged in every semilocal one, while any hybrid's values are single points. A barrier for hopping is the highest saddle on the lowest route that was found from the adatom's lowest site to a copy of it, less that site's energy. On flat faces, mostly of metals, r²SCAN+rVV10's barriers have a median error of 26% against 87 measurements, which misses our mark of 20%."}], "members": [{"member": "3% of biaxial compression", "r²SCAN+rVV10": 0.213, "PBEsol": 0.206, "RPBE": 0.179}, {"member": "1.5% of biaxial compression", "r²SCAN+rVV10": 0.229, "PBEsol": 0.233, "RPBE": 0.201}, {"member": "no strain", "r²SCAN+rVV10": 0.257, "PBEsol": 0.272, "RPBE": 0.233}, {"member": "1.5% of biaxial tension", "r²SCAN+rVV10": 0.305, "PBEsol": 0.331, "RPBE": 0.285}, {"member": "3% of biaxial tension", "note": "Its own record lists a doubt.", "r²SCAN+rVV10": 0.367, "PBEsol": 0.409, "RPBE": 0.357}], "agreement": {"margin": 0.02, "all methods": {"on_each_member's_sign": {"agree": 5, "disagree": 0}, "on_each_pair's_order": {"agree": 9, "disagree": 0, "too_close_to_tell": 1}}, "PBEsol against r²SCAN+rVV10": {"on_each_member's_sign": {"agree": 5, "disagree": 0}, "on_each_pair's_order": {"agree": 9, "disagree": 0, "too_close_to_tell": 1}, "mean_difference": 0.016, "mean_absolute_difference_as_percent_of_the_mean_size": 6.9, "mean_absolute_difference_in_changes_between_members_as_percent_of_their_mean_size": 31.2}, "RPBE against r²SCAN+rVV10": {"on_each_member's_sign": {"agree": 5, "disagree": 0}, "on_each_pair's_order": {"agree": 9, "disagree": 0, "too_close_to_tell": 1}, "mean_difference": -0.0232, "mean_absolute_difference_as_percent_of_the_mean_size": 8.5, "mean_absolute_difference_in_changes_between_members_as_percent_of_their_mean_size": 14.6}}}, {"quantity": "adsorption energy, in eV", "methods_and_checks": ["Plane-wave PAW in the DFT code. Sites and paths were searched on a learned potential that was corrected to each member's first method, and were converged in every semilocal one, while any hybrid's values are single points. An adsorption energy is from the clean slab and the free atom, and is negative where the atom binds. Against 26 measured adsorption energies of metal atoms, nearly all on metals, r²SCAN+rVV10's median error is 26% (0.53 eV; always guessing the measured median gives 15%), and it binds too strongly in 21. That misses our mark of 10%."], "members": [{"member": "3% of biaxial compression", "r²SCAN+rVV10": -3.946, "PBEsol": -4.63, "RPBE": -3.531}, {"member": "1.5% of biaxial compression", "r²SCAN+rVV10": -3.997, "PBEsol": -4.684, "RPBE": -3.567}, {"member": "no strain", "r²SCAN+rVV10": -4.045, "PBEsol": -4.734, "RPBE": -3.601}, {"member": "1.5% of biaxial tension", "r²SCAN+rVV10": -4.13, "PBEsol": -4.809, "RPBE": -3.661}, {"member": "3% of biaxial tension", "note": "Its own record lists a doubt.", "r²SCAN+rVV10": -4.238, "PBEsol": -4.905, "RPBE": -3.742}], "agreement": {"margin": 0.02, "all methods": {"on_each_member's_sign": {"agree": 5, "disagree": 0}, "on_each_pair's_order": {"agree": 10, "disagree": 0}}, "PBEsol against r²SCAN+rVV10": {"on_each_member's_sign": {"agree": 5, "disagree": 0}, "on_each_pair's_order": {"agree": 10, "disagree": 0}, "mean_difference": -0.681, "mean_absolute_difference_as_percent_of_the_mean_size": 16.7, "mean_absolute_difference_in_changes_between_members_as_percent_of_their_mean_size": 7.3}, "RPBE against r²SCAN+rVV10": {"on_each_member's_sign": {"agree": 5, "disagree": 0}, "on_each_pair's_order": {"agree": 10, "disagree": 0}, "mean_difference": 0.451, "mean_absolute_difference_as_percent_of_the_mean_size": 11.1, "mean_absolute_difference_in_changes_between_members_as_percent_of_their_mean_size": 28.0}}}]}